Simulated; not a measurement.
{"formula": "Sr5Cu2", "space_group": "C2/c", "property": "electric field gradients and quadrupole couplings", "method": {"name": "r²SCAN", "program": "dft", "known_error": "In our tests on 74 crystals, 83 quadrupole couplings of various elements lay typically 10% from the measured ones, and within 25% four times in five, though small ones can be far off."}, "notes": ["The gradients are for atoms at rest. Vzz is the tensor's principal value of largest size. A coupling is the size of eQVzz/h, for the isotope's tabulated quadrupole moment Q (Stone, IAEA, INDC(NDS)-0833, 2021). A site's number counts its element's sites in the structure's order."], "caution": "Some of these results are doubtful; see the notes after them.", "values": {"sites": {"Sr1": {"Vzz_1e21_V_per_m2": 1.65, "asymmetry": 0.66, "isotope": "87Sr", "quadrupole_coupling_size_MHz": 12.2, "highest_NQR_line_MHz": 1.95}, "Sr2": {"Vzz_1e21_V_per_m2": -2.98, "asymmetry": 0.19, "isotope": "87Sr", "quadrupole_coupling_size_MHz": 22.0, "highest_NQR_line_MHz": 3.65}, "Sr3": {"Vzz_1e21_V_per_m2": 2.4, "asymmetry": 0.84, "isotope": "87Sr", "quadrupole_coupling_size_MHz": 17.7, "highest_NQR_line_MHz": 2.78}, "Cu": {"Vzz_1e21_V_per_m2": -2.16, "asymmetry": 0.78, "Vzz_axis": "at 85° to its shortest bond (to Sr)", "isotope": "63Cu", "quadrupole_coupling_size_MHz": 11.5, "highest_NQR_line_MHz": 6.29}}}, "structure": {"cell": {"a": 18.478, "b": 7.347, "c": 8.135, "beta": 97.3}, "sites": [["Sr", "4e", 0, 0.0692, 0.25], ["Sr", "8f", 0.0944, 0.4079, 0.9152], ["Sr", "8f", 0.2129, 0.0775, 0.3159], ["Cu", "8f", 0.1109, 0.2032, 0.5822]], "relaxed_in": "r²SCAN", "starting_structure": "a calculated one from the Alexandria database"}, "ground_state": {"method": "r²SCAN", "program": "dft", "energy_above_hull_meV_per_atom": 66, "magnetic_order": "none"}, "notes_on_the_results": {"notes": ["By Löwdin's projections, Cu's d orbitals hold 9.79 electrons, and dxy + dx²−y² − (dxz + dyz)/2 − dz² is −0.01, with z along the axis of Vzz. These counts move charge from anions to cations, so they compare only between sites with like neighbours, and to about 0.03 electron. A positive imbalance makes Vzz more positive, but uneven p orbitals, which aren't counted, often outweigh it.", "At Sr1, Sr2 and Sr3, a coarser mesh of k-points may change the gradient by up to a quarter, or by 0.04 × 10²¹ V/m² where it is small.", "Where the asymmetry is near 1, Vzz's sign and axis say little.", "The remaining notes are on the crystal's structure and ground state.", "No moments are counted, by the atomic spheres and the net moment, but the run that gives the ground state's energy is spin-polarised, which the real crystal may not be. Its spin density's absolute value adds up to 0.16 μB per atom. Other results here may be for a state without spin."]}, "run_times": {"this_property": ["r²SCAN single point with electric field gradients, 2 runs (14 atoms): 28 s (192 k-points) and 47 s (384 k-points) on 16 vCPUs (Intel Xeon).", "r²SCAN single point (14 atoms, 192 k-points, spin-polarised): 7.3 min on 16 vCPUs (Intel Xeon).", "Together these used 2.3 vCPU-hours."]}}